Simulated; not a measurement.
{"formula": "La2Ir5B4", "space_group": "Fmmm", "property": "optical response and colour of a metal", "method": {"name": "r²SCAN", "program": "dft", "known_error": "In our tests on 21 metals, its reflectance near 633 nm missed the measured one by 4 percentage points in the median, but by 19 to 28 in copper, TiN and AuAl₂, and in an earlier test by 38 in VN."}, "notes": ["The spectrum is that of independent particles, without local fields or spin–orbit coupling. The free electrons' damping isn't calculated, but taken as 0.1 eV. The transitions between bands are smeared by 0.1 eV, and their lifetimes, which would smooth peaks and dips, are left out.", "A reflectance is a flat surface's at normal incidence, and the colour is that of its mirror reflection in daylight. They and ε are means over polarisations. The film is free-standing and has that mean ε, and the sunlight is AM1.5G. The sphere is far smaller than the wavelength, and a value for a range is a mean over photon energy.", "r²SCAN misplaces the f levels of La, so the transitions from or to them are unreliable.", "The lowest plasmon is taken as the first energy at which ε₁ rises through zero with an ε₂ under 2, or under 5 if that zero is sharp. The strongest peak of energy loss can lie far higher. Over 8 eV ε₁ often grazes zero, so the plasmon can be many eV wide, and another zero could have counted. Its energy hasn't been tested against measurement."], "values": {"unscreened_plasma_energy_of_free_electrons_eV": 2.85, "least_unscreened_plasma_energy_over_polarisations_eV": 1.85, "polarisation_of_plasmon_and_onset": "along b", "lowest_plasmon_eV": 15.62, "interband_onset_eV": null, "reflectance_percent": {"450 nm": 46, "550 nm": 50, "633 nm": 53, "650 nm": 53}, "permittivity_at_633_nm": {"ε1": 9.0, "ε2": 24}, "interband_ε2": {"0.5 eV": 15, "0.75 eV": 8.8, "1 eV": 15, "1.25 eV": 27, "1.5 eV": 20, "2 eV": 23, "3 eV": 14, "5 eV": 9.6}, "colour_CIELAB": {"L*": 76, "a*": 1, "b*": 4, "C*": 4}, "sunlight_absorbed_by_an_opaque_piece_percent": 50, "daylight_through_a_10_nm_film_percent": 22, "width_of_hyperbolic_range_eV": 0.0, "absorption_of_a_small_sphere_in_water_um2_per_um3": {"400 to 700 nm": 12, "700 to 1350 nm": 3.6}, "mean_interband_ε2_from_800_to_2500_nm": 18}, "structure": {"cell": {"a": 5.558, "b": 10.099, "c": 11.354}, "sites": [["La", "8i", 0, 0, 0.3585], ["Ir", "4a", 0, 0, 0], ["Ir", "8e", 0.25, 0.25, 0], ["Ir", "8f", 0.25, 0.25, 0.25], ["B", "16m", 0, 0.1615, 0.1299]], "relaxed_in": "r²SCAN", "starting_structure": "a calculated one, made by putting other elements into a structure from the Materials Project or the Crystallography Open Database and relaxing it with the learned potential PET-OMat"}, "ground_state": {"method": "r²SCAN", "program": "dft", "energy_above_hull_meV_per_atom": 0, "magnetic_order": "none"}, "notes_on_the_results": {"notes": ["The free electrons' plasma energy is 2.85 eV (2.3 along a, 4.0 along b and 1.9 along c). The plasmon is given for light polarised along b, where the crystal conducts best. That polarisation's ε₁ first rises through zero at 0.83 eV, but with an ε₂ of 15 that is too damped to count as a plasmon. The lowest zero that is sharp, or has little loss, is the plasmon at 15.62 eV.", "Up to 8 eV, the mean ε₂ of the transitions between bands has local peaks of 28 at 1.3 eV and 24 at 1.9 eV. For light polarised along b, the ε₂ of the transitions between bands is already over 1 at 0.3 eV, the lowest energy that is looked at, so no onset is given. A clear window, in which it stays under 1 just above the plasmon, is looked for only where the plasmon lies under 5 eV.", "At 633 nm, depending on the polarisation, it reflects 51% along a, 58% along b and 51% along c, a contrast of 7 points.", "The absorption of a small sphere of it in water has no strong, clear peak between 0.5 and 5 eV, but rises to 39 μm² per μm³ by 5 eV. The sphere's plasmon needs ε₁ near −3.5 and a small ε₂.", "From 6.58 eV to 7.58 eV, ε₁ is negative for one polarisation and positive for another, and that is the widest of several such stretches. But to count as hyperbolic it has to be larger in size than ε₂ in both, and no such range is 0.05 eV wide. Within that stretch it comes nearest at 6.86 eV, where ε is 0.16 + 8.1i along a, 1.5 + 8.6i along b and −1.8 + 10i along c."]}, "run_times": {"this_property": ["r²SCAN single point with independent-particle optics (11 atoms, 8×8×8 k-mesh, 160 bands, k·p interpolation between the k-points): 3.7 min on 4 vCPUs (AMD EPYC)."]}}